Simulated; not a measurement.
{"material": "amorphous Tb₀.₈La₀.₂O₁.₅ on GaN", "family": "amorphous insulators on GaN and silicon carbide", "design": {"channel": "GaN", "host": "Tb", "guest": "La", "share": 0.2, "nitrogen": 0}, "what": "one cell of amorphous Tb₀.₈La₀.₂O₁.₅", "formula": "La8Tb32O60", "method": "Quenched from the melt with the learned potential PET-MAD, which also gave the vibrations, and relaxed with its cell in r²SCAN (our DFT code). The gap with vibrations is from one snapshot, so its difference from the gap at rest is noisy. A gap is at Γ. It passes over one filled level for every 20 anions, and up to as many empty ones that are spread over fewer than ten atoms. The optical permittivity is from r²SCAN in VASP.", "check_against_measurements": {"summary": "Barriers for holes were compared with 18 photoemission values from three groups, mostly of simple oxides on GaN. A change of insulator within one group's values was 0.63 eV off, against 1.03 eV for predicting no change, but among the metal oxides alone it was hardly better than predicting no change. Barriers for electrons failed the same check (1.6 eV off, no better than no change), and oxynitrides, the interface's own dipole and the other properties are unchecked.", "properties": {"barrier for holes": {"bar": "missed, with an error in a change of 0.63 eV, where 0.5 was allowed and predicting no change gives 1.03", "least_change_taken_as_resolved": "0.65 eV"}}, "failed": {"barrier for electrons": "an error in a change of 1.63 eV, against a bar of 0.50 and 1.60 for predicting no change"}}, "known_limit": "Against 12 measured cases on GaN and SiC, ten of this method's conduction edges were within about 0.8 eV, as often high as low. MgO's was about 3 eV too low, and that of an oxide of Al and Ti 1.5 eV too high. So a change in the barrier for electrons between insulators was no better than predicting none. Where our DFT code holds a lanthanide's 4f shell in the core, it uses pslibrary's PAW files with an added f projector. That projector was set by agreement with VASP, so a repeat in VASP isn't wholly independent.", "caveats": ["The learned potential treated Tb as Y. DFT has Tb with its 4f shell in the core, so the edges leave out any 4f levels.", "By our own rule, a cell is partly crystallised if its cations' strongest Bragg peak is over half a perfect crystal's. Glassy ones have 0.15 to 0.4 of it, and some lie between.", "The hybrid's gaps of these glasses can miss those of real films by about 2 eV either way. Silica's is 9.9 eV against a measured 8.9 (Afanas'ev and Stesmans, 2000), and MgO's barriers on GaN are 2.3 eV for holes and 0.1 for electrons, against a measured 1.2 and 2.8 (Supardan and colleagues, 2019)."], "quench_ps": 13.8, "partly_crystallised": false, "density_g_cm3": 7.465, "optical_permittivity_zz": 4.001, "gap_ev": {"r2scan": 3.523, "hse06": 4.51, "dielectric_dependent_pbe0": 5.247, "dielectric_dependent_pbe0_with_vibrations": 5.089}, "cations": {"La": {"anions_around": 6.875, "median_bond_angstrom": 2.505}, "Tb": {"anions_around": 6.188, "median_bond_angstrom": 2.297}}, "largest_force_left_ev_angstrom": 0.035, "structure_from_learned_potential": {"lattice_angstrom": [[11.659, 0.0, 0.0], [0.0, 11.659, 0.0], [0.0, 0.0, 11.659]], "sites_fractional": [["Tb", 0.447, 0.0691, 0.7623], ["Tb", 0.0333, 0.3992, 0.1396], ["O", 0.9737, 0.2031, 0.776], ["La", 0.9921, 0.1457, 0.3401], ["La", 0.5064, 0.504, 0.9761], ["O", 0.6561, 0.0775, 0.1145], ["Tb", 0.8592, 0.129, 0.6542], ["La", 0.2166, 0.6124, 0.9621], ["O", 0.8293, 0.471, 0.8889], ["O", 0.0875, 0.0043, 0.859], ["Tb", 0.6432, 0.1112, 0.383], ["O", 0.1721, 0.3385, 0.6933], ["Tb", 0.8794, 0.8877, 0.4187], ["Tb", 0.4183, 0.5059, 0.4388], ["O", 0.6292, 0.6076, 0.1087], ["O", 0.3257, 0.1363, 0.1298], ["O", 0.7069, 0.8582, 0.4985], ["Tb", 0.1295, 0.4019, 0.505], ["O", 0.8026, 0.9976, 0.7731], ["O", 0.9771, 0.4755, 0.6035], ["Tb", 0.4999, 0.7399, 0.1825], ["Tb", 0.7572, 0.2285, 0.1358], ["Tb", 0.0633, 0.8226, 0.8246], ["O", 0.2941, 0.1392, 0.8626], ["O", 0.7231, 0.1907, 0.5285], ["O", 0.196, 0.1418, 0.3691], ["O", 0.0511, 0.5152, 0.994], ["O", 0.7978, 0.1813, 0.9541], ["Tb", 0.5776, 0.5765, 0.7038], ["O", 0.9764, 0.2676, 0.4909], ["Tb", 0.2388, 0.9931, 0.2642], ["O", 0.109, 0.0242, 0.1136], ["La", 0.6475, 0.464, 0.2449], ["O", 0.81, 0.0314, 0.3112], ["La", 0.2566, 0.9661, 0.977], ["Tb", 0.1517, 0.1547, 0.7463], ["Tb", 0.9741, 0.116, 0.9719], ["Tb", 0.335, 0.2816, 0.2698], ["O", 0.5994, 0.8491, 0.0582], ["Tb", 0.276, 0.69, 0.679], ["O", 0.2158, 0.3646, 0.1556], ["O", 0.4599, 0.0005, 0.9511], ["Tb", 0.5922, 0.277, 0.6385], ["Tb", 0.954, 0.6517, 0.6412], ["Tb", 0.4811, 0.0272, 0.145], ["Tb", 0.3503, 0.144, 0.499], ["O", 0.9642, 0.0134, 0.5351], ["O", 0.7506, 0.6273, 0.6358], ["O", 0.8655, 0.7813, 0.2408], ["O", 0.7009, 0.2739, 0.3067], ["O", 0.7757, 0.3262, 0.6913], ["O", 0.1085, 0.793, 0.633], ["O", 0.571, 0.9105, 0.2924], ["O", 0.4049, 0.6668, 0.0349], ["O", 0.0669, 0.9208, 0.3308], ["O", 0.8983, 0.7437, 0.8011], ["O", 0.5525, 0.4491, 0.5519], ["Tb", 0.7138, 0.3259, 0.8711], ["La", 0.7277, 0.8273, 0.7122], ["O", 0.0538, 0.4678, 0.3346], ["O", 0.5717, 0.9141, 0.7843], ["Tb", 0.1421, 0.9342, 0.52], ["O", 0.3238, 0.4184, 0.9172], ["O", 0.3125, 0.9169, 0.4307], ["O", 0.9433, 0.2301, 0.1619], ["O", 0.5545, 0.408, 0.7939], ["Tb", 0.7343, 0.9119, 0.1749], ["Tb", 0.8307, 0.3786, 0.5203], ["O", 0.3089, 0.3368, 0.4484], ["O", 0.8653, 0.5145, 0.1599], ["O", 0.6468, 0.3627, 0.0525], ["O", 0.2916, 0.8135, 0.8374], ["O", 0.1024, 0.7832, 0.0079], ["O", 0.398, 0.5925, 0.7807], ["O", 0.5333, 0.6473, 0.3483], ["O", 0.6033, 0.166, 0.8014], ["O", 0.509, 0.0466, 0.5526], ["O", 0.453, 0.4266, 0.2697], ["Tb", 0.9245, 0.5984, 0.3163], ["Tb", 0.0078, 0.8721, 0.1404], ["O", 0.3539, 0.8848, 0.1576], ["O", 0.5142, 0.7177, 0.581], ["O", 0.128, 0.6191, 0.7803], ["O", 0.4576, 0.1358, 0.3271], ["Tb", 0.6784, 0.0337, 0.9157], ["O", 0.7765, 0.519, 0.3977], ["Tb", 0.4852, 0.7976, 0.9055], ["Tb", 0.6848, 0.6705, 0.4687], ["Tb", 0.259, 0.2666, 0.0025], ["La", 0.01, 0.4095, 0.817], ["O", 0.2739, 0.5377, 0.5651], ["O", 0.623, 0.6694, 0.8628], ["O", 0.2416, 0.0512, 0.6236], ["O", 0.082, 0.2737, 0.9627], ["La", 0.8117, 0.6203, 0.9955], ["O", 0.8693, 0.9526, 0.045], ["O", 0.4094, 0.2374, 0.6605], ["Tb", 0.4964, 0.8782, 0.4701], ["Tb", 0.3436, 0.4064, 0.7268], ["O", 0.9078, 0.7119, 0.4716]]}, "structure_after_r2scan": {"lattice_angstrom": [[11.537, 0.061, -0.108], [0.061, 11.669, 0.088], [-0.108, 0.088, 11.827]], "sites_fractional": [["Tb", 0.44, 0.0641, 0.7611], ["Tb", 0.0281, 0.3968, 0.1356], ["O", 0.972, 0.1986, 0.781], ["La", 0.9826, 0.1502, 0.3484], ["La", 0.5054, 0.508, 0.9757], ["O", 0.656, 0.0753, 0.1137], ["Tb", 0.8557, 0.124, 0.6586], ["La", 0.208, 0.5982, 0.9713], ["O", 0.8145, 0.4674, 0.8799], ["O", 0.0881, 0.0019, 0.8558], ["Tb", 0.6412, 0.1122, 0.3826], ["O", 0.167, 0.3341, 0.6977], ["Tb", 0.8818, 0.887, 0.4207], ["Tb", 0.4258, 0.511, 0.4451], ["O", 0.622, 0.6086, 0.1084], ["O", 0.3196, 0.1453, 0.1307], ["O", 0.7087, 0.8562, 0.5033], ["Tb", 0.1297, 0.3956, 0.5077], ["O", 0.8053, 0.9931, 0.7807], ["O", 0.9775, 0.4729, 0.6045], ["Tb", 0.494, 0.7411, 0.1813], ["Tb", 0.7556, 0.227, 0.1354], ["Tb", 0.072, 0.819, 0.8218], ["O", 0.2897, 0.1409, 0.8616], ["O", 0.7268, 0.1928, 0.5264], ["O", 0.1901, 0.1564, 0.366], ["O", 0.0261, 0.5191, 0.9881], ["O", 0.7937, 0.1773, 0.956], ["Tb", 0.5856, 0.5731, 0.7058], ["O", 0.9769, 0.2672, 0.4996], ["Tb", 0.2342, 0.0072, 0.2612], ["O", 0.1078, 0.0221, 0.1061], ["La", 0.6502, 0.4664, 0.2446], ["O", 0.8066, 0.0295, 0.313], ["La", 0.2588, 0.9618, 0.9769], ["Tb", 0.151, 0.1479, 0.7392], ["Tb", 0.9728, 0.1095, 0.9677], ["Tb", 0.331, 0.2972, 0.2676], ["O", 0.5956, 0.8486, 0.0598], ["Tb", 0.2892, 0.6922, 0.6836], ["O", 0.2188, 0.3877, 0.1393], ["O", 0.4614, 0.0044, 0.9515], ["Tb", 0.589, 0.2707, 0.6341], ["Tb", 0.9611, 0.6502, 0.6407], ["Tb", 0.4784, 0.0329, 0.1474], ["Tb", 0.351, 0.1447, 0.4928], ["O", 0.9663, 0.0111, 0.541], ["O", 0.7576, 0.6266, 0.6378], ["O", 0.8716, 0.7814, 0.2454], ["O", 0.7022, 0.2745, 0.3049], ["O", 0.7761, 0.3197, 0.6952], ["O", 0.1149, 0.7887, 0.6293], ["O", 0.57, 0.9157, 0.2929], ["O", 0.3956, 0.6685, 0.0368], ["O", 0.0663, 0.9294, 0.3313], ["O", 0.9047, 0.7387, 0.7998], ["O", 0.574, 0.45, 0.5454], ["Tb", 0.7025, 0.3184, 0.8704], ["La", 0.73, 0.8249, 0.7163], ["O", 0.0605, 0.4625, 0.3353], ["O", 0.5687, 0.9122, 0.7831], ["Tb", 0.1467, 0.9323, 0.5181], ["O", 0.3213, 0.4208, 0.9156], ["O", 0.3156, 0.9298, 0.4264], ["O", 0.9432, 0.2288, 0.1693], ["O", 0.5455, 0.4032, 0.7859], ["Tb", 0.7336, 0.908, 0.1773], ["Tb", 0.8244, 0.3777, 0.5241], ["O", 0.3139, 0.3418, 0.4476], ["O", 0.8637, 0.5121, 0.164], ["O", 0.641, 0.3615, 0.051], ["O", 0.2972, 0.8272, 0.8281], ["O", 0.1069, 0.7809, 0.0067], ["O", 0.4128, 0.6032, 0.7953], ["O", 0.5344, 0.6568, 0.3519], ["O", 0.6014, 0.1603, 0.7966], ["O", 0.5172, 0.0518, 0.5417], ["O", 0.4533, 0.4376, 0.2746], ["Tb", 0.9291, 0.5962, 0.3171], ["Tb", 0.011, 0.8685, 0.1394], ["O", 0.3496, 0.8915, 0.1594], ["O", 0.5069, 0.7098, 0.5812], ["O", 0.1412, 0.621, 0.7854], ["O", 0.4537, 0.1447, 0.3218], ["Tb", 0.6747, 0.0268, 0.9192], ["O", 0.7807, 0.5194, 0.3958], ["Tb", 0.4863, 0.792, 0.9025], ["Tb", 0.6908, 0.6679, 0.4711], ["Tb", 0.2539, 0.2683, 0.9989], ["La", 0.9968, 0.3993, 0.8117], ["O", 0.2859, 0.531, 0.5803], ["O", 0.6367, 0.6755, 0.8588], ["O", 0.25, 0.0456, 0.6229], ["O", 0.0706, 0.2774, 0.9715], ["La", 0.8214, 0.6141, 0.9877], ["O", 0.8676, 0.9483, 0.0466], ["O", 0.4038, 0.2359, 0.6572], ["Tb", 0.4998, 0.8764, 0.4666], ["Tb", 0.3412, 0.4054, 0.7299], ["O", 0.9097, 0.7081, 0.4713]]}, "run_times": ["r²SCAN and HSE06 on the channel's crystal in our DFT code (4 atoms): 11 s on 16 vCPUs (Intel Xeon).", "melt, quench and vibrations of the glass with PET-MAD, 6 runs (100 atoms): 1,936 to 3,171 s each on 4 vCPUs (AMD EPYC).", "r²SCAN relaxation of the glass in our DFT code, 6 runs (100 atoms): 165 to 871 s each on 16 vCPUs (AMD EPYC, Intel Xeon).", "levels of the glass in our DFT code, once with HSE06 and twice with dielectric-dependent PBE0, 6 runs (100 atoms): 283 to 722 s each on 16 vCPUs (AMD EPYC, Intel Xeon).", "melt and quench of the insulator on the channel with PET-MAD, 10 runs (277 atoms): 1,294 to 1,531 s each on 16 vCPUs (AMD EPYC).", "r²SCAN relaxation of the stack in our DFT code, 10 runs (367 atoms): 445 to 1,188 s each on 16 vCPUs (AMD EPYC, Intel Xeon)."]}